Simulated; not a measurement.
{"formula": "BaRh2(SeO3)4", "space_group": "P2/c", "property": "relaxed structure and formation energy", "method": {"name": "r²SCAN", "program": "dft", "known_error": "On oxides and halides in our tests, it missed measured formation enthalpies by 0.07 eV per atom and volumes by 1% on average. Its competing phases and elements may have used any of our builds. Put on one zero, their energies agreed within 0.13 meV per atom in nine of ten, but about one magnetic run in fifty ended in another state."}, "notes": ["A learned potential took the relaxation's first steps, and DFT finished it. No distortion of lower symmetry was looked for, except any that an order of spins or orbitals brings, so the crystal may be unstable against one.", "The hull is built from a list of measured and predicted phases of these elements, in the same method. Most of those were relaxed by a learned potential and then loosely by DFT, which in a few left the potential's cell as it was.", "In our tests the cohesive energies of 22 transition metals missed by 0.4 eV per atom on average, and a compound carries its elements' errors in proportion.", "A label such as Rh1 counts that element's sites, in the structure's order.", "The formation energy is relative to bcc Ba, fcc Rh, trigonal Se and O₂ molecules.", "Our list of phases has no other structure of this formula, so none was compared.", "In our tests on compounds of Rh, Ir, Pd, Pt or Au with oxygen or a halogen, the gap in r²SCAN was typically 30 to 50% narrower than HSE06's, which may itself be too wide."], "values": {"formation_energy_eV_per_atom": -1.179, "energy_above_hull_meV_per_atom": 0, "cohesive_energy_eV_per_atom": 4.19, "band_gap_eV": 1.91, "gap_is_direct": false, "least_direct_gap_eV": 1.95, "density_g_per_cm3": 5.12, "volume_Å3_per_atom": 14.53, "magnetic_order": "none", "dimensions_of_bonding": 3, "is_polar": false, "nearest_neighbours_Å": {"Se–O": 1.7, "Rh–O": 2.02, "Ba–O": 2.74}, "neighbours": {"Ba": "10 O at 2.74 to 3.11 Å", "Rh1 and Rh2": "6 O at 2.02 to 2.06 Å [RhO₆ octahedron, angles 84 to 96°]", "Se1 and Se2": "3 O at 1.70 to 1.74 Å [SeO₃ trigonal pyramid]", "O1, O2, O4 and O5": "1 Se at 1.72 to 1.74 Å, 1 Rh at 2.02 to 2.06 Å (Se–O–Rh 115 to 133°) and 1 Ba at 2.74 to 2.93 Å", "O3": "1 Se at 1.71 Å, 1 Rh at 2.03 Å (Se–O–Rh 121°) and 1 Ba at 3.11 Å", "O6": "1 Se at 1.70 Å and 1 Rh at 2.04 Å (Se–O–Rh 137°)"}, "shortest_distances_of_other_pairs_Å": {"Ba–Rh": 3.8}, "lowest_mixture_of_other_formulas": [{"formula": "BaSe2O5", "space_group": "P2_1/c", "share_of_atoms": 0.421, "formation_energy_eV_per_atom": -1.591, "structure_is_from": "the Materials Project"}, {"formula": "RhO2", "space_group": "P4_2/mnm", "share_of_atoms": 0.289, "formation_energy_eV_per_atom": -0.956, "structure_is_from": "the Materials Project"}, {"formula": "SeO2", "space_group": "P4_2/mbc", "share_of_atoms": 0.263, "formation_energy_eV_per_atom": -0.705, "structure_is_from": "the Materials Project"}, {"formula": "RhSe2", "space_group": "Pnma", "share_of_atoms": 0.026, "formation_energy_eV_per_atom": -0.517, "structure_is_from": "the Materials Project"}], "energy_above_that_mixture_meV_per_atom": -33}, "structure": {"cell": {"a": 9.979, "b": 5.252, "c": 13.927, "beta": 130.86}, "sites": [["Ba", "2e", 0, 0.4181, 0.25], ["Rh", "2a", 0, 0, 0], ["Rh", "2b", 0.5, 0.5, 0], ["Se", "4g", 0.2493, 0.496, 0.0924], ["Se", "4g", 0.3537, 0.0139, 0.8215], ["O", "4g", 0.081, 0.3161, 0.9624], ["O", "4g", 0.1463, 0.0818, 0.187], ["O", "4g", 0.1886, 0.2109, 0.5208], ["O", "4g", 0.2939, 0.2922, 0.8497], ["O", "4g", 0.3508, 0.1816, 0.4188], ["O", "4g", 0.4301, 0.4403, 0.1072]], "relaxed_in": "r²SCAN", "before_relaxation": {"source": "a guess, made by putting other elements into another crystal's structure, and relaxing or resizing it with learned potentials", "space_group": "P2/c", "cell": {"a": 10.049, "b": 5.24, "c": 13.976, "beta": 131.01}, "sites": [["Ba", "2e", 0, 0.4154, 0.25], ["Rh", "2a", 0, 0, 0], ["Rh", "2b", 0.5, 0.5, 0], ["Se", "4g", 0.2506, 0.4959, 0.0925], ["Se", "4g", 0.353, 0.0145, 0.8219], ["O", "4g", 0.0807, 0.3173, 0.9627], ["O", "4g", 0.147, 0.0832, 0.1871], ["O", "4g", 0.1876, 0.211, 0.5206], ["O", "4g", 0.2927, 0.2926, 0.85], ["O", "4g", 0.3491, 0.1812, 0.4186], ["O", "4g", 0.4302, 0.4413, 0.1067]]}}, "notes_on_the_results": {"notes": ["Through its 10 O, Ba shares edges with 4 Rh and 4 Se, and corners with 2 Rh and 2 Se. Through its 6 O, Rh1 shares edges with 2 Ba, and corners with 2 Ba and 6 Se. Through its 6 O, Rh2 shares edges with 2 Ba, and corners with 6 Se. Through its 3 O, Se1 shares an edge with 1 Ba, and corners with 3 Rh. Through its 3 O, Se2 shares an edge with 1 Ba, and corners with 1 Ba and 3 Rh.", "The relaxed crystal is itself among the listed phases, one built by analogy with a form of BaFe₂Se₄O₁₂.", "No moments survive from a start with parallel spins.", "The band gap is indirect, from a point near k = (0.4, 0.5, −0.3) to Γ. The least direct gap lies at Γ. Here k is in the reciprocal axes of the conventional cell."]}, "run_times": {"relaxation_and_ground_state": ["The learned potential PET-MAD, first guess at the structure, which DFT may not use (38 atoms): 12 s on 4 vCPUs (AMD EPYC).", "r²SCAN single point, 2 runs (38 atoms): 19 s (24 k-points, spin-polarised) and 21 s (72 k-points) on 16 vCPUs.", "r²SCAN relaxation (38 atoms, 24 k-points, 5 steps): 20 s on 16 vCPUs (AMD EPYC).", "r²SCAN single point with band energies, 3 runs (38 atoms, 24 k-points): from 15 s (bands at 30 k-points) to 34 s (bands at 60 k-points) on 16 vCPUs, summing to 72 s.", "Together these used 36 vCPU-minutes."]}}